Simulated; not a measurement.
{"property": "capture of carriers at a defect's level", "host": "silicon", "formula": "Si", "space_group": "Fd-3m", "defect": "Te on a site of Si next to an interstitial C", "symbol": "Te_Si–C_i", "level": "(+2/+1)", "series": ["Capture at the levels of Te_Si–C_i in silicon", "Capture at the (+2/+1) level of Te_Si in silicon, alone and with a neighbouring defect", "Capture at the (+2/+1) level of C_i in silicon, alone and with a neighbouring defect"], "method": "Every value is calculated by DFT, and not measured, in our plane-wave PAW DFT code. Each is under its method's name: the screened hybrid HSE06; DD-r²SCAN, which is r²SCAN with a share of 1/ε∞ = 0.089 of unscreened exact exchange; the middle-range hybrid HISS; or plain r²SCAN, whose gap is too narrow. The cell has 216 sites, on r²SCAN's lattice, with a shifted 2×2×2 k-mesh and smooth cutoffs centred on 390 eV (HSE06, DD-r²SCAN, HISS and r²SCAN). Each charge's start came from a search of many sites, shapes and spins in r²SCAN and HSE06, on an earlier build. HSE06 relaxed those starts. To find two states that a downhill path joins, one charge's structure is then given the other charge and relaxed. Each method relaxed both states at those spins, and followed each along the line through the minima, with closed shells kept unpolarised. Lower electronic states were searched for at both minima's structures, and not at the other points. The points take a looser SCF tolerance than the default, which moved a test's energy by under 0.2 meV. Where the carrier leaves its orbital on the defect, the difference of the two curves is extended as a straight line. Levels have Kumagai and Oba's correction (Phys. Rev. B 89, 195205), and count from that method's own band edges. Cross-sections follow Alkauskas, Yan and Van de Walle (Phys. Rev. B 90, 075202), on each method's anharmonic curves. All take HSE06's electron–phonon coupling with the bands within 26 meV of the edge, uncorrected for the cell's charge, and a point charge's Sommerfeld factor at HSE06's harmonic mean mass. That analysis is by our own code. There is no spin–orbit coupling, dispersion term, vibrational entropy or narrowing of the gap by vibrations.", "lab_check": {"result": "This kind missed most of the marks that were set before it was compared with measurements. Only its levels passed. The figures are HSE06's, mostly for Si, Ge and GaN, and no gate oxide or silicon nitride was checked.", "levels": "Passed in HSE06 and DD-r²SCAN, and missed in the other two. 55 of 57 were found, and missed by 0.13 eV on average (10% of the gap), and by up to 0.67. DD-r²SCAN's missed by 0.13, HISS's by 0.18 and r²SCAN's by 0.28. Differences within a host missed by 0.14 eV, which is 90% of their mean size, though those over 0.2 eV had the right sign in 93% of pairs. The only three in oxides (Ga₂O₃ and ZnO) were all about 0.4 eV too shallow (34 to 71% of their depth). HSE06's gaps of GaN and AlN are 8% too narrow, and the other hybrids' 5 to 16% too wide. Oxides' gaps may be further off.", "relaxation_energies": "Missed. 20 were too large by 0.17 eV on average (53% of the measured mean), as an offset and not a factor, and the other hybrids' were larger still. In GaN about 0.07 eV of that comes from how the measured ones are defined. Changes within a host were good to 28%, and those over 0.1 eV had the right sign in 96% of pairs. Ten phonon energies were 37% too low, largely as they leave out the ions beyond the cell.", "light": "Missed. All 16 energies were too low, by 0.45 eV on average (17%; DD-r²SCAN's missed by 12% and HISS's by 11%) and by up to 1.3 in ZnO, though changes over 0.2 eV within a host all had the right sign. Ten widths in GaN were within 11% on average, but their order was unreliable.", "cross_sections": "Missed badly. 30 of 44 got a value. The 16 that release under three times their relaxation energy were off by a median factor of 10, and by up to 10⁵. The other 14 were off by a median factor of about 6,000, and by up to 10¹⁰ or more, nearly all too low, as were all 7 at attractive centres.", "barriers": "Missed. The cross-sections' own had a value for only 11, which missed by 0.02 eV on average, or as much as their size. Of the 16 classical barriers on the curves, 8 were under 0.1 eV, and the rest were 0.12 to 2.3 eV. So a high barrier or a small cross-section here doesn't show that the real capture is slow."}, "known_error": "A random sample, of 69 levels of 25 defects, was repeated in HSE06 in a cell about twice as large, at one k-point. In gaps over 2 eV the levels moved by 0.3% of the gap on average, the relaxation energies by 1.5% of their mean and the barriers by 5% of theirs. In narrower gaps those were 1.3%, 7% and 27%, the last mostly in a few cases. Cross-sections typically moved under twofold, but at worst by over 10⁵ (in Ge). By the later, fuller set of those repeats, about one in nine distances between the minima, and one in seven Huang–Rhys factors, moved by 10% or more. Searching 26 crossings in all coordinates changed their barriers by about 20% of their mean, and lowered 5 by over 0.1 eV. In a small cell, VASP's HSE06 repeated 172 sums of the two relaxation energies to 0.3% of their mean in the wider gaps, and to 0.5% in the narrower. In one more it ended in another electronic state, and was 55% higher. A barrier that rests on an extended curve is rough. Searching 61 defects again, with three times the random moves, found a lower state at 7 of their 183 stable charges (4%).", "definitions": "Q is the mass-weighted distance along the straight line from the higher charge's minimum (x = 0) to the lower's (x = 1). A charge's relaxation energy is its energy at the other's structure above its own minimum. Its phonon energy is from the cell's curvature along Q about that minimum, and its Huang–Rhys factor counts the phonons in its relaxation. A barrier on the curves is the least classical energy at which the two states meet, with the carrier at its band's edge. Tunnelling or a crossing off the line can make a real activation energy far lower, and a repulsive centre's field adds to it. Marcus's is (released − λ)²/4λ, for the mean relaxation energy λ, where the two are within twofold. A capture is inverted if it releases more than the final charge's relaxation energy. Light's energies are vertical ones, between the level and that band's edge. They're given where they lie in the gap and both charges keep the carrier on the defect, and don't show that it glows. A width is at half height, for a Gaussian. It takes one vibration along the line for all those in the cell, and so is narrower than they would give wherever soft and stiff ones both take part. A cross-section is for direct capture by many phonons alone, into one final structure, and is the coefficient over √(3kT/m), with the density-of-states mass. It leaves out capture through excited or hydrogen-like states, other vibrations, Auger capture and light, so a real one can be far larger. The carrier is taken to be in its band, though many oxides trap holes by themselves. A host's atom between the sites, with an empty site beside it, has sometimes just swung aside by about 1 Å, with its bonds whole. A small v is a vacancy.", "notes_with_values_in_HSE06_unless_they_name_another_method": ["Some of these results are doubtful; see the notes after them."], "band_gap_eV": {"HSE06": 1.14, "DD-r²SCAN": 1.15, "HISS": 1.42, "r²SCAN": 0.77}, "level_above_valence_band_eV": {"HSE06": 0.36, "DD-r²SCAN": 0.27, "HISS": 0.47, "r²SCAN": 0.09}, "distance_between_the_minima_u½Å": {"HSE06": 6.04, "DD-r²SCAN": 6.0, "HISS": 5.97, "r²SCAN": 6.02}, "longest_move_of_an_atom_Å": {"HSE06": 0.59, "DD-r²SCAN": 0.59, "HISS": 0.59, "r²SCAN": 0.59}, "states": [{"charge": 2, "net_spin_μB": 0, "structure_in_HSE06": "One Te lies on a 4-fold site of Si, with 4 Si at 2.57 to 3.20 Å. One C lies between the sites, with 4 Si at 1.79 to 1.95 Å. Those two atoms are 4.81 Å apart.", "relaxation_energy_eV": {"HSE06": 0.69, "DD-r²SCAN": 0.63, "HISS": 0.81, "r²SCAN": 0.53}, "phonon_energy_meV": {"HSE06": 31, "DD-r²SCAN": 30, "HISS": 32, "r²SCAN": 30}, "Huang_Rhys_factor": {"HSE06": 22.0, "DD-r²SCAN": 21.0, "HISS": 25.0, "r²SCAN": 18.0}}, {"charge": 1, "net_spin_μB": 1, "structure_in_HSE06": "One Si lies between the sites, with 1 C at 1.89 Å and 4 Si at 2.33 to 2.94 Å. One Te lies on a 4-fold site of Si, with 3 Si at 2.59 to 2.60 Å. One C lies between the sites, with 3 Si at 1.81 to 1.89 Å. A 4-fold site of Si is empty, 1.23 Å from the Si, 2.18 Å from the Te and 3.09 Å from the C. Of the host's other atoms, these have drawn apart: Si–Si from 2.36 to 3.19 Å.", "relaxation_energy_eV": {"HSE06": 0.31, "DD-r²SCAN": 0.33, "HISS": 0.4, "r²SCAN": 0.28}, "phonon_energy_meV": {"HSE06": 28, "DD-r²SCAN": 28, "HISS": 31, "r²SCAN": 28}, "Huang_Rhys_factor": {"HSE06": 11.0, "DD-r²SCAN": 11.0, "HISS": 13.0, "r²SCAN": 10.0}}], "electron_capture": {"reaction": "Te_Si–C_i(+2) + e⁻ → Te_Si–C_i(+1)", "centre": "attractive", "energy_released_eV": {"HSE06": 0.78, "DD-r²SCAN": 0.87, "HISS": 0.95, "r²SCAN": 0.68}, "barrier_on_the_curves_eV": {"HSE06": "not found, as the level stops moving", "DD-r²SCAN": "not found, as the level stops moving", "HISS": "not found, as the level stops moving", "r²SCAN": "not found, as the level stops moving"}, "Marcus's_barrier_eV": {"DD-r²SCAN": 0.08, "r²SCAN": 0.05}, "emitted_light_eV": {"HSE06": 0.48, "DD-r²SCAN": 0.55, "HISS": 0.56, "r²SCAN": 0.4}, "no_cross_section": "The curves give none."}, "hole_capture": {"reaction": "Te_Si–C_i(+1) + h⁺ → Te_Si–C_i(+2)", "centre": "repulsive", "energy_released_eV": {"HSE06": 0.36, "DD-r²SCAN": 0.27, "HISS": 0.47, "r²SCAN": 0.09}, "barrier_on_the_curves_eV": {"HSE06": 0.24, "DD-r²SCAN": 0.27, "HISS": 0.23, "r²SCAN": 0.34}, "Marcus's_barrier_eV": {"DD-r²SCAN": 0.02, "r²SCAN": 0.06}, "absorbed_light_that_frees_the_carrier_eV": {"HSE06": 0.66, "DD-r²SCAN": 0.6, "HISS": 0.87, "r²SCAN": 0.37}, "direct_multiphonon_cross_section_at_300_K_cm²": {"HSE06": 7.9e-20, "DD-r²SCAN": 2.7e-20, "HISS": 6e-20, "r²SCAN": 3.1e-21}, "its_range_among_the_hybrids_in_decades": 0.5, "in_HSE06": {"coupling_eV_per_u½Å": 0.018, "coupling_taken_at": "Te_Si–C_i(+1)", "Sommerfeld_factor_at_300_K": 0.042, "coefficient_at_300_K_cm³_per_s": 1.2e-12, "cross_section_cm²": {"150 K": 8.4e-24, "450 K": 1.8e-18}, "its_activation_energy_near_300_K_eV": 0.24}}, "agreement_between_methods": {"the_level_lies": {"in the gap's lower half": "HSE06, DD-r²SCAN, HISS and r²SCAN"}, "the_electron's_capture_is": {"inverted": "HSE06, DD-r²SCAN, HISS and r²SCAN"}, "the_hole's_capture_is": {"not inverted": "HSE06, DD-r²SCAN, HISS and r²SCAN"}, "range_of_λ_among_the_hybrids_as_percent_of_its_mean": 24}, "atoms_in_HSE06": {"orbital_that_takes_the_carrier": "By Löwdin's projections at x = 0.4 and one k-point, which can make like atoms differ, it has 21% on Si1 (mostly p), 17% on C1 (mostly p), 7% on Si9 (mostly p), 5% on Si3 (mostly p) and 5% on Si4 (mostly p), and 9% on the half of the atoms that is furthest from the defect.", "bonds_and_near_distances_that_change_most_Å_from_+2_to_+1": ["Si4–C1 1.952 → 2.729", "Si1–Si4 2.800 → 2.343", "Si3–C1 1.933 → 1.822", "Si11–Si3 2.477 → 2.369", "Si4–Si9 2.401 → 2.295", "Si10–Si9 2.396 → 2.322"], "columns": "atom | place at x = 0, in Å from the defect's middle | move to x = 1, in Å | moments at x = 0 and 1, in μB", "nearest_atoms": ["C1 | 1.40 -0.76 -1.80 | 0.10 -0.52 -0.24 | 0.00 0.41", "Te1 | -1.40 0.76 1.80 | 0.07 0.00 -0.05 | 0.00 0.00", "Si1 | 3.16 -0.59 -2.09 | -0.20 0.39 0.16 | 0.00 0.06", "Si2 | 0.42 -0.98 -0.18 | 0.14 -0.02 -0.26 | 0.00 0.04", "Si3 | 1.03 -1.75 -3.42 | -0.05 -0.33 -0.18 | 0.00 0.05", "Si4 | 1.12 1.01 -1.03 | 0.29 0.13 0.23 | 0.00 0.04", "Si5 | -2.94 -0.58 3.36 | 0.04 0.01 -0.04 | 0.00 0.00", "Si6 | 0.00 2.33 3.31 | -0.01 0.01 0.03 | 0.00 0.00", "Si7 | -2.92 2.33 0.41 | 0.03 -0.01 0.00 | 0.00 0.00", "Si8 | 1.37 -1.90 1.78 | -0.03 0.02 -0.10 | 0.00 0.05", "Si9 | 2.67 2.16 0.39 | 0.03 0.21 0.25 | 0.00 0.03", "Si10 | 1.31 3.56 1.78 | -0.01 0.14 0.15 | 0.00 0.01", "Si11 | 2.61 -3.09 -4.79 | 0.00 -0.12 -0.12 | 0.00 0.02"]}, "curves_in_HSE06": {"columns": "x | Q in u½Å | the cell's energy in eV above its own minimum, of Te_Si–C_i(+2) | of Te_Si–C_i(+1). Brackets mark a point that the curve leaves out, as one charge's electrons are changing their state there or before it, and a dash one that wasn't obtained.", "points": ["-0.58 | -3.52 | 2.653 | (2.683)", "-0.46 | -2.78 | 1.443 | (1.531)", "-0.33 | -1.98 | 0.627 | (0.784)", "-0.23 | -1.41 | 0.286 | (0.494)", "0.00 | 0.00 | 0.000 | (0.308)", "0.20 | 1.21 | 0.120 | (0.409)", "0.40 | 2.42 | 0.353 | 0.429", "0.60 | 3.62 | 0.549 | 0.305", "0.80 | 4.83 | 0.636 | 0.111", "1.00 | 6.04 | 0.686 | 0.000", "1.25 | 7.52 | 1.007 | 0.257", "1.37 | 8.26 | 1.371 | 0.611", "1.55 | 9.33 | 2.170 | 1.399", "1.73 | 10.48 | (3.366) | 2.585"]}, "host_crystal": {"primitive_cell_Å": ["0.0000 2.7221 -2.7221", "-2.7221 -2.7221 0.0000", "0.0000 2.7221 2.7221"], "supercell_matrix": [[-3, -6, -3], [-3, 0, 3], [-3, 0, -3]], "nearest_image_Å": 16.3, "means_over_directions_in_HSE06": {"optical_permittivity": 11.22, "static_permittivity": 11.2}, "masses_of_one_band_and_valley_in_HSE06": {"electron": {"density_of_states": 0.32, "harmonic_mean": 0.26}, "hole": {"density_of_states": 0.57, "harmonic_mean": 0.22}}}, "notes_on_the_results": {"notes_with_values_in_HSE06_unless_they_name_another_method": ["In HSE06, DD-r²SCAN, HISS and r²SCAN the level stops moving along the line before it reaches the conduction band. An excited state, which an extended curve may follow, or other motions could still take it there, so this doesn't show that electrons are captured slowly.", "In HSE06, DD-r²SCAN, HISS and r²SCAN the carrier changes its orbital on the defect between the minima. The curves keep to one orbital, so barriers beyond that change are less sure."]}, "run_times": ["HSE06 relaxation and search for lower electronic states in our DFT code, 2 runs (217 atoms): 502 to 1,166 s each on 32 vCPUs (AMD EPYC, Intel Xeon).", "HSE06 relaxation and search for lower electronic states in our DFT code (217 atoms): 44 s on one H100.", "HSE06 in our DFT code: both charges' relaxations, the points of both curves, and the searches for lower electronic states (217 atoms): 487 s on one H100.", "HSE06 relaxation of the perfect supercell, and band edges in the primitive cell, in our DFT code (216 atoms): 16 s on one H200.", "HSE06 electron–phonon couplings with the band edges in our DFT code (217 atoms): 238 s on one H100.", "DD-r²SCAN in our DFT code: both charges' relaxations, the points of both curves, and the searches for lower electronic states (217 atoms): 640 s on one H100.", "DD-r²SCAN relaxation of the perfect supercell, and band edges in the primitive cell, in our DFT code (216 atoms): 20 s on one H200.", "HISS in our DFT code: both charges' relaxations, the points of both curves, and the searches for lower electronic states (217 atoms): 521 s on one H100.", "HISS relaxation of the perfect supercell, and band edges in the primitive cell, in our DFT code (216 atoms): 29 s on one H200.", "r²SCAN in our DFT code: both charges' relaxations, the points of both curves, and the searches for lower electronic states (217 atoms): 4,362 s on 32 vCPUs (Intel Xeon).", "r²SCAN relaxation of the perfect supercell, and band edges in the primitive cell, in our DFT code (216 atoms): 44 s on 32 vCPUs (AMD EPYC)."]}